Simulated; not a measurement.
{"formula": "CaCrSiO5", "space_group": "C2/c", "property": "effective masses", "method": {"name": "r²SCAN+U without spin–orbit coupling or phonons, as the bare bands' conductivity masses, averaged over each edge's carriers at 300 K", "program": "The DFT code and BoltzTraP2 26.3.1", "known_error": "We have no test on magnets, whose masses depend strongly on the functional and the U."}, "notes": ["A carrier's mass is the harmonic mean over directions.", "The distance to the next band is the least at one k-point, among the states within 0.1 eV of the edge.", "A density-of-states mass is that of one band with both spins which would hold as many carriers.", "The moments are held in their order, which a real crystal may have lost at 300 K. Another order, even of nearly the same energy, can halve or double a heavy mass.", "These masses can depend strongly on the U, and with the same U two codes differed by a quarter in one of our tests. Real carriers in such a crystal may hop as small polarons, which are left out.", "Coordinates of k are in the reciprocal axes of the conventional cell.", "The remaining notes are on the crystal's structure and ground state.", "r²SCAN+U can choose the wrong magnetic order, or give one to a crystal that really has none."], "caution": "Some of these results are doubtful; see the notes after them.", "structure": {"cell": {"a": 6.507, "b": 8.619, "c": 6.867, "beta": 113.72}, "sites": [["Ca", "4e", 0, 0.3314, 0.25], ["Cr", "4a", 0, 0, 0], ["Si", "4e", 0, 0.6831, 0.25], ["O", "4e", 0, 0.0588, 0.25], ["O", "8f", 0.103, 0.2115, 0.6124], ["O", "8f", 0.1873, 0.4348, 0.9119]], "relaxed_in": "r²SCAN+U (U = 1 eV on Cr)", "starting_structure": "a calculated one from the Open Quantum Materials Database"}, "values": {"electron_mass_mₑ": 0.95, "electron_masses_by_direction_mₑ": {"along c": 0.33, "normal to the bc plane": 8.7, "along b": 14}, "electron_density_of_states_mass_mₑ": 4.2, "effective_density_of_conduction_states_at_300_K_per_cm3": 2.2e+20, "conduction_bottom_at": "near k = (0.74, 0, −0.44)", "distance_to_the_next_conduction_band_of_its_spin_eV": 0.01, "distance_to_the_conduction_bottom_of_the_other_spin_eV": 2.03, "hole_mass_mₑ": 0.45, "hole_masses_by_direction_mₑ": {"at 4° from c": 0.16, "at 4° from the normal to the bc plane": 5.0, "along b": 7.3}, "hole_density_of_states_mass_mₑ": 1.8, "effective_density_of_valence_states_at_300_K_per_cm3": 6.3e+19, "valence_top_at": "near k = (0.73, 0, −0.54)", "distance_to_the_next_valence_band_of_its_spin_eV": 0.02, "distance_to_the_valence_top_of_the_other_spin_eV": 1.19}, "ground_state": {"method": "r²SCAN+U", "program": "dft", "energy_above_hull_meV_per_atom": 40, "magnetic_order": "ferromagnetic", "kind_of_order_is_decided_in_this_method": false}, "notes_on_the_results": {"notes": ["HSE06 puts the conduction bottom at Γ, so the electrons' masses may differ from these.", "The gap of these bands, 0.16 eV, is well under HSE06's, 1.55, but HSE06 can overstate the gaps of such compounds, so either may be the nearer.", "The real crystal may be a metal, without these band edges.", "The remaining notes are on the crystal's structure and ground state.", "The magnetic order is undecided, since the lowest states are too close to rank with confidence.", "The gap depends on the order: in r²SCAN+U and on the same k-points, another state, with opposed spins and no net moment, has a gap that is 0.10 eV wider.", "In our tests on oxides of tetravalent or pentavalent Cr, so narrow a gap in r²SCAN with a U was typically a quarter of HSE06's. So it may be several times too narrow, though the only one that we could set against measurement was too wide."]}, "run_times": {"this_property": ["r²SCAN+U single point with band energies, 6 runs (16 atoms, 240 k-points, spin-polarised): from 17 s (bands at 2 k-points) to 46 s (bands at 320 k-points) on 16 vCPUs (AMD EPYC), summing to 3.3 min.", "BoltzTraP2, band interpolation and Boltzmann transport (16 atoms, 5 bands, 593 irreducible k-points): 9 s on 4 vCPUs (AMD EPYC).", "Together these used 54 vCPU-minutes."]}}